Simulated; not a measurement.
{"formula": "SrRh2", "space_group": "P6_3/mmc", "property": "optical response and colour of a metal", "method": {"name": "r²SCAN", "program": "dft", "known_error": "In our tests on 21 metals, its reflectance near 633 nm missed the measured one by 4 percentage points in the median, but by 19 to 28 in copper, TiN and AuAl₂, and in an earlier test by 38 in VN."}, "notes": ["The spectrum is that of independent particles, without local fields or spin–orbit coupling. The free electrons' damping isn't calculated, but taken as 0.1 eV. The transitions between bands are smeared by 0.1 eV, and their lifetimes, which would smooth peaks and dips, are left out.", "A reflectance is a flat surface's at normal incidence, and the colour is that of its mirror reflection in daylight. They and ε are means over polarisations. The film is free-standing and has that mean ε, and the sunlight is AM1.5G. The sphere is far smaller than the wavelength, and a value for a range is a mean over photon energy.", "The lowest plasmon is taken as the first energy at which ε₁ rises through zero with an ε₂ under 2, or under 5 if that zero is sharp. The strongest peak of energy loss can lie far higher. Over 8 eV ε₁ often grazes zero, so the plasmon can be many eV wide, and another zero could have counted. Its energy hasn't been tested against measurement."], "structure": {"cell": {"a": 5.416, "c": 8.947}, "sites": [["Sr", "4f", "1/3", "2/3", 0.0679], ["Rh", "2a", 0, 0, 0], ["Rh", "6h", 0.8324, 0.6648, 0.25]], "relaxed_in": "r²SCAN", "starting_structure": "a calculated one from the Alexandria database"}, "values": {"unscreened_plasma_energy_of_free_electrons_eV": 4.02, "least_unscreened_plasma_energy_over_polarisations_eV": 3.13, "polarisation_of_plasmon_and_onset": "across c", "lowest_plasmon_eV": 9.36, "interband_onset_eV": null, "reflectance_percent": {"450 nm": 55, "550 nm": 57, "633 nm": 60, "650 nm": 61}, "permittivity_at_633_nm": {"ε1": -6.2, "ε2": 19}, "interband_ε2": {"0.5 eV": 65, "0.75 eV": 73, "1 eV": 35, "1.25 eV": 28, "1.5 eV": 30, "2 eV": 18, "3 eV": 13, "5 eV": 5.6}, "plasmonic_quality_−ε1/ε2_at_633_nm": 0.33, "colour_CIELAB": {"L*": 80, "a*": 1, "b*": 2, "C*": 2}, "sunlight_absorbed_by_an_opaque_piece_percent": 37, "daylight_through_a_10_nm_film_percent": 25, "width_of_hyperbolic_range_eV": 0.0, "absorption_of_a_small_sphere_in_water_um2_per_um3": {"400 to 700 nm": 17, "700 to 1350 nm": 4.7}, "mean_interband_ε2_from_800_to_2500_nm": 45}, "ground_state": {"method": "r²SCAN", "program": "dft", "energy_above_hull_meV_per_atom": 12, "magnetic_order": "none"}, "notes_on_the_results": {"notes": ["The free electrons' plasma energy is 4.02 eV (4.4 across c and 3.1 along c). The plasmon is given for light polarised across c, where the crystal conducts best. With the transitions between bands, the lowest plasmon lies at 9.36 eV, where that polarisation's ε₁ rises through zero and ε₂, with the free electrons' part, is 1.2.", "For light polarised across c, the ε₂ of the transitions between bands is already over 1 at 0.3 eV, the lowest energy that is looked at, so no onset is given. A clear window, in which it stays under 1 just above the plasmon, is looked for only where the plasmon lies under 5 eV.", "At 633 nm, depending on the polarisation, it reflects 63% across c and 54% along c, a contrast of 9 points.", "The absorption of a small sphere of it in water has no strong, clear peak between 0.5 and 5 eV, but rises to 90 μm² per μm³ by 5 eV. The sphere's plasmon needs ε₁ near −3.5 and a small ε₂.", "From 2.06 eV to 2.45 eV, ε₁ is negative for one polarisation and positive for another, and that is the widest of several such stretches. But to count as hyperbolic it has to be larger in size than ε₂ in both, and no such range is 0.05 eV wide. Within that stretch it comes nearest at 2.28 eV, where ε is −7.1 + 14i across c and 4.9 + 20i along c.", "The remaining notes are on the crystal's structure and ground state.", "The crystal lies 12 meV per atom above another structure of this formula, a measured one (COD 1523824) in space group Fd-3m."]}, "run_times": {"this_property": ["r²SCAN single point with independent-particle optics (12 atoms, 320 k-points, 217 bands, k·p interpolation between the k-points): 2.4 min on 4 vCPUs (AMD EPYC)."]}}